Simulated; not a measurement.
{"formula": "NiAgZn2", "space_group": "P4/mmm", "property": "relaxed structure and formation energy", "method": {"name": "r²SCAN", "program": "dft", "known_error": "On magnetic metals in our tests, it missed measured formation enthalpies by 0.08 eV per atom and volumes by 2% on average. Its competing phases and elements may have used any of our builds. Put on one zero, their energies agreed within 0.13 meV per atom in nine of ten, but about one magnetic run in fifty ended in another state."}, "notes": ["A learned potential took the relaxation's first steps, and DFT finished it. No distortion of lower symmetry was looked for, except any that an order of spins or orbitals brings, so the crystal may be unstable against one.", "The hull is built from a list of measured and predicted phases of these elements, in the same method. Most of those were relaxed by a learned potential and then loosely by DFT, which in a few left the potential's cell as it was.", "In our tests the cohesive energies of 22 transition metals missed by 0.4 eV per atom on average, and a compound carries its elements' errors in proportion.", "The states at the Fermi level are averaged over about 0.1 eV.", "The formation energy is relative to ferromagnetic fcc Ni, fcc Ag and hcp Zn.", "Our list of phases has no other structure of this formula, so none was compared."], "caution": "Some of these results are doubtful; see the notes after them.", "structure": {"cell": {"a": 2.793, "c": 6.961}, "sites": [["Ni", "1a", 0, 0, 0], ["Ag", "1b", 0, 0, 0.5], ["Zn", "2h", 0.5, 0.5, 0.216]], "relaxed_in": "r²SCAN", "before_relaxation": {"source": "a calculated one from the Alexandria database", "space_group": "P4/mmm", "cell": {"a": 2.854, "c": 6.973}, "sites": [["Ni", "1a", 0, 0, 0], ["Ag", "1b", 0, 0, 0.5], ["Zn", "2h", 0.5, 0.5, 0.216]]}}, "values": {"formation_energy_eV_per_atom": -0.135, "energy_above_hull_meV_per_atom": 31, "cohesive_energy_eV_per_atom": 2.75, "band_gap_eV": 0.0, "states_at_fermi_level_per_eV_per_atom": 0.33, "unenhanced_sommerfeld_coefficient_mJ_per_K2_per_mol_of_atoms": 0.78, "density_g_per_cm3": 9.09, "volume_Å3_per_atom": 13.57, "magnetic_order": "ferromagnetic", "kind_of_order_is_decided_in_this_method": false, "net_moment_μB_per_formula_unit": 0.24, "dimensions_of_bonding": 3, "is_polar": false, "nearest_neighbours_Å": {"Ni–Zn": 2.48, "Ag–Ag": 2.79}, "neighbours": {"Ni": "8 Zn at 2.48 Å and 4 Ni at 2.79 Å [distorted cuboctahedron]", "Ag": "4 Ag at 2.79 Å and 8 Zn at 2.79 Å [cuboctahedron]", "Zn": "4 Ni at 2.48 Å, 4 Zn at 2.79 Å and 4 Ag at 2.79 Å"}, "shortest_distances_of_other_pairs_Å": {"Ni–Ag": 3.48}, "lowest_mixture_of_other_formulas": [{"formula": "Ni16Zn53", "space_group": "Cmce", "share_of_atoms": 0.466, "formation_energy_eV_per_atom": -0.201, "structure_is_from": "the Materials Project"}, {"formula": "NiZn", "space_group": "P4/mmm", "share_of_atoms": 0.284, "formation_energy_eV_per_atom": -0.254, "structure_is_from": "the Materials Project"}, {"formula": "Ag", "share_of_atoms": 0.25}], "energy_above_that_mixture_meV_per_atom": 31}, "notes_on_the_results": {"notes": ["Another state ties with parallel spins, which are shown by convention.", "The magnetic order is undecided, since the lowest states are too close to rank with confidence. DFT often gives a metal weak moments that the real one lacks, so this one's may not be real."]}, "run_times": {"relaxation_and_ground_state": ["The learned potential PET-OMat, first guess at the structure, which DFT may not use (4 atoms): 11 s on 4 vCPUs (AMD EPYC).", "r²SCAN single point, 11 runs: from 5 s (4 atoms, 588 k-points, light settings) to 28 s (8 atoms, 300 k-points, spin-polarised, light settings) on 4 vCPUs (AMD EPYC), summing to 2.4 min.", "r²SCAN single point (8 atoms, 1,944 k-points, spin-polarised): 17 s on 16 vCPUs (AMD EPYC).", "r²SCAN relaxation (4 atoms, 726 k-points, spin-polarised, 5 steps): 17 s on 4 vCPUs (AMD EPYC).", "r²SCAN relaxation (4 atoms, 3,888 k-points, spin-polarised, 6 steps): 21 s on 16 vCPUs (AMD EPYC).", "r²SCAN single point with band energies (4 atoms, 3,888 k-points, bands at 355 k-points, spin-polarised): 15 s on 16 vCPUs (AMD EPYC).", "Together these used 26 vCPU-minutes."]}}